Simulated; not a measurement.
{"formula": "Mg2Si2As3P", "space_group": "C2", "property": "point defect", "of": {"defect": "P vacancy"}, "method": {"name": "HSE06 supercell at one k-point, with the atoms held where r²SCAN left them after a search in PBEsol, and corrected for its size", "program": "VASP 6.6.1, with our DFT code for the band gap and the permittivities, and pydefect 0.10.1 for the correction", "known_error": "Seven anion vacancies' levels were 0.5 eV from measured ones on average."}, "notes": ["Charges from +3 to −3 were calculated, in a supercell of 48 atoms whose images lie 10.7 Å apart. There, at one mean-value k-point, away from Γ, VASP relaxed 19 defect structures with PBEsol, and then, with r²SCAN, the best at each charge that the defect held. A relaxation stops, often at its first step in the second functional, once it is predicted to gain under 4 meV more in the first or 8 meV in the second, and that gain is counted. One that runs out of steps may have up to 50 meV left. The size correction (after Kumagai and Oba) uses a static permittivity of 10.6 to 10.9 by axis.", "VASP then ran HSE06 on six of the defect's structures and on the perfect cell, with the atoms held. Those are the states that were stable in r²SCAN or might become so, and the hybrid hasn't tested any other charge. The valence-band top is the perfect cell's highest level, moved by r²SCAN's step from its k-point to the true top, and the gap of 1.8 eV is HSE06's by our DFT code.", "The remaining notes are on the crystal's structure and ground state.", "The gap in r²SCAN is typically 20 to 30% too narrow, by our tests."], "caution": "Some of these results are doubtful; see the notes after them.", "structure": {"cell": {"a": 12.021, "b": 5.885, "c": 5.848, "beta": 118.53}, "sites": [["Mg", "4c", 0.1212, 0, 0.8647], ["Si", "4c", 0.123, 0.4879, 0.3784], ["As", "2a", 0, 0.7034, 0], ["As", "4c", 0.2501, 0.7409, 0.7149], ["P", "2b", 0, 0.2853, 0.5]], "relaxed_in": "r²SCAN", "starting_structure": "a calculated one from the Open Quantum Materials Database"}, "values": {"host_band_gap_eV": 1.84, "stable_charges": [3, 1, 0, -1], "transition_levels": [{"charges": "+3/+1", "above_valence_band_eV": 0.16, "below_conduction_band_eV": 1.67}, {"charges": "+1/0", "above_valence_band_eV": 0.85, "below_conduction_band_eV": 0.99}, {"charges": "0/-1", "above_valence_band_eV": 1.1, "below_conduction_band_eV": 0.74}]}, "ground_state": {"method": "r²SCAN", "program": "our DFT code", "energy_above_hull_meV_per_atom": 2, "magnetic_order": "none"}, "notes_on_the_results": {"notes": ["As the Fermi level rises through the gap, the defect's charge goes from +3 to +1, then 0, then −1. (+3/+1) lies 0.16 eV above the valence-band top and 1.67 eV below the conduction-band bottom. It takes more than one electron at once (negative U), and there the charge +2 lies 0.11 eV higher. (+1/0) lies 0.85 eV above the valence-band top and 0.99 eV below the conduction-band bottom. (0/−1) lies 1.10 eV above the valence-band top and 0.74 eV below the conduction-band bottom.", "Counting from the valence-band top, the study from r²SCAN's energies, in the same gap, has (+3/+1) at 0.10 eV; (+1/0) at 0.86 eV; (0/−1) at 1.14 eV.", "At a charge of +3, its 2 nearest Si (at first 2.26 Å away) move about 0.6 Å outwards, and its 2 nearest Mg (at first 2.55 Å away) move about 0.4 Å outwards. At a charge of +1, its 2 nearest Si (at first 2.26 Å away) move about 0.05 Å inwards, and its 2 nearest Mg (at first 2.55 Å away) move about 0.05 Å inwards. At a charge of 0, with one unpaired electron and 64% of the atoms' spin on two Si and two As, its 2 nearest Si (at first 2.26 Å away) move about 0.1 Å inwards, and its 2 nearest Mg (at first 2.55 Å away) move about 0.3 Å inwards. At a charge of −1, its 2 nearest Si (at first 2.26 Å away) move about 0.15 Å inwards, and its 2 nearest Mg (at first 2.55 Å away) move about 0.45 Å inwards.", "That near the valence-band top, and at so high a charge, (+3/+1) may not lie in the gap at all, given the error of the correction for the cell's size."]}, "run_times": {"this_property": ["Our DFT code, r²SCAN single point (8 atoms, 60 k-points): 12 s on 4 vCPUs (Intel Xeon Platinum 8259CL).", "Our DFT code, HSE06 single point with band energies (8 atoms, 60 k-points, bands at 4 k-points): 65 s on 16 vCPUs (AMD EPYC).", "Our DFT code, r²SCAN single point with band energies (8 atoms, 5×5×5 k-mesh, bands at 4 k-points): 11 s on 4 vCPUs (AMD EPYC).", "Our DFT code, r²SCAN DFPT Γ-point phonons, permittivity and Born charges with their ground state (8 atoms, 75 k-points, further k-points of its own for the field's response): 75 s on 4 vCPUs (Intel Xeon 6975P-C).", "pydefect, finite-size charge corrections, 27 runs: 2 to 3 s each on 4 vCPUs (AMD EPYC), summing to 73 s.", "Its runs, timed or not, include those on the perfect crystal, and the semilocal search for the defect's structures."]}}